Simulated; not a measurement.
{"formula": "Cd2FeGeO4", "space_group": "P1", "property": "band gap and magnetic moments under pressure", "method": {"name": "r²SCAN+U (U = 2.5 eV on Fe), from cells of slightly less and more volume with the shape and atoms relaxed, at 0 K", "program": "dft", "known_error": "In our tests of r²SCAN on nine mostly stiff crystals without moments, the gap's dE/d ln V was on average 1.0 eV from the measured one and its dE/dP 7 meV per GPa, though a soft crystal's error per GPa can be many times that, and those tests say nothing of a magnet's slopes."}, "notes": ["The remaining notes are on the crystal's structure and ground state.", "In our tests on oxides, the gap in r²SCAN with a U missed measured ones by 0.5 eV on average, and was about as often too wide as too narrow.", "r²SCAN+U can choose the wrong magnetic order, or give one to a crystal that really has none."], "values": {"gap_slope_with_pressure_meV_per_GPa": 12.8, "gap_slope_with_log_volume_eV": -1.07, "least_direct_gap_slope_with_log_volume_eV": -3.58, "log_moment_slope_with_log_volume": 0.03, "hydrostatic_bulk_modulus_GPa": 83.3}, "structure": {"cell": {"a": 5.121, "b": 5.21, "c": 5.386, "alpha": 64.24, "beta": 65.43, "gamma": 61.68}, "sites": [["Cd", "1a", 0, 0, 0], ["Cd", "1a", 0.213, 0.2182, 0.2254], ["Fe", "1a", 0.8024, 0.6492, 0.8142], ["Ge", "1a", 0.5069, 0.4673, 0.5311], ["O", "1a", 0.1727, 0.4789, 0.4968], ["O", "1a", 0.4034, 0.6246, 0.8064], ["O", "1a", 0.6597, 0.7136, 0.2064], ["O", "1a", 0.7823, 0.1005, 0.6288]], "relaxed_in": "r²SCAN+U (U = 2.5 eV on Fe)", "starting_structure": "a calculated one from the Alexandria database"}, "ground_state": {"method": "r²SCAN+U", "program": "dft", "energy_above_hull_meV_per_atom": 158, "band_gap_eV": 1.22, "magnetic_order": "antiferromagnetic"}, "notes_on_the_results": {"notes": ["With 2% less and more volume (steps of 0.02 in ln V), and the shape and atoms relaxed, in the same magnetic order, the pressure changes by +1.88 and −1.45 GPa, which is a bulk modulus of 83.3 GPa. Each 1% of volume changes a by 0.22%, b by 0.27% and c by 0.31%, and the angles too.", "The r²SCAN+U gap changes by +22 meV when squeezed and by −20 meV when stretched, so dE/d ln V is −1.07 eV and dE/dP is 12.8 meV per GPa.", "The least direct gap changes by +69 meV when squeezed and by −74 meV when stretched, so its dE/d ln V is −3.58 eV and its dE/dP is 43.0 meV per GPa.", "The integral of the spin density's size, which is 0.50 μB per atom, changes by −0.05% when squeezed and by +0.05% when stretched, so d ln m/d ln V is 0.03."]}, "run_times": {"this_property": ["r²SCAN+U relaxation in a fixed cell, 11 runs (16 atoms, 196 k-points, spin-polarised): from 2.3 min (6 steps) to 5.6 min (7 steps) on 16 vCPUs (Intel Xeon), summing to 41 min.", "r²SCAN+U single point with band energies, 3 runs (16 atoms, 196 k-points, spin-polarised): from 73 s (bands at 96 k-points) to 1.7 min (bands at 90 k-points) on 16 vCPUs (Intel Xeon), summing to 4.5 min.", "Together these used 12 vCPU-hours."]}}